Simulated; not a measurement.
{"title": "Selective deposition: a molecule's loss from a full layer of SiMe₂(nBu)(NMe₂) [butyl(dimethylamino)dimethylsilane] on amorphous HfO₂ with 6.7 OH per nm², by H₂O [water]", "notation": "A star marks what is bound to the surface. Where an atom or a bond is called the face's, it may be the layer's.", "scope": "Only a few sorts of loss were searched, and “the by-product” is whatever leaves the layer. No other isomer of what leaves was searched.", "series": [{"series": "Selective deposition: a molecule's loss from a layer of SiMe₂(nBu)(NMe₂) [butyl(dimethylamino)dimethylsilane] on each surface, by H₂O [water]", "what_changes": "the surface"}, {"series": "Selective deposition: a molecule's loss from a layer of each inhibitor on amorphous HfO₂ with 6.7 OH per nm², by H₂O [water]", "what_changes": "the inhibitor"}, {"series": "Selective deposition: a molecule's loss from a layer of SiMe₂(nBu)(NMe₂) [butyl(dimethylamino)dimethylsilane] on amorphous HfO₂ with 6.7 OH per nm², by each co-reactant", "what_changes": "the co-reactant"}], "method": {"slab": "The slab was cut from a glass that the learned potential PET-MAD-S 1.6 quenched from the melt, and that r²SCAN+rVV10 relaxed to zero stress. Its lower part is held, and carries three split water molecules. That potential placed the water, and annealed the slab, and r²SCAN+rVV10 then chose among several forms. It carries a layer of SiC₆H₁₅ from SiMe₂(nBu)(NMe₂), held by Si–O bonds, in place of some of the face's H (SiMe₂(nBu)(NMe₂) + H* → SiC₆H₁₅* + C₂H₇N), with 3 in the cell, or 2.5 per nm². Learned potentials proposed that packing, and it's full by our own criterion. For each sort of loss up to three molecules were tried, from the half that the potential finds better held (or the nearest pairs, for a disulfide), and the easiest is given. A weaker one may go sooner, and the last ones later. For this record DFT relaxed all but the 49 held atoms of the slab's 168 (Hf₂₈Si₃C₁₈H₅₆O₆₃), in a periodic cell of 11.05 by 10.82 Å at 92° (1.19 nm²) that is 32.5 Å high.", "dft": "Plane-wave PAW DFT, with a cutoff of 540 eV (around which the plane waves fade out), the Γ point alone, Gaussian smearing of 0.01 eV and a dipole correction. Each gas is one molecule in a box, at the same cutoff. Structures were converged on r²SCAN+rVV10's own forces, to 0.03 eV/Å unless a doubt says otherwise, by our optimiser, in which a learned potential only chooses the next point. Each energy is then a single point with a search for lower electronic states, magnetic ones included. The values in HSE06-D3(BJ), optB88-vdW, rev-vdW-DF2 and ωB97M-V are such single points on r²SCAN+rVV10's structures, and not those methods' own minima or saddles.", "search_for_poses": "The bound state is the lowest unreacted one that the searches for reactions met, so only places near the reacting sites were tried.", "search_for_reactions": "The sorts of reaction were chosen by rule, from the molecule's groups and the face's sites. Each was searched with the potential PET-MAD (PET-MAD-S 1.6, learned from r²SCAN without spin), with D3(BJ) added, from many docked starts at a few sites of each kind, by climbing from half-made bonds and by driving them. DFT followed the likeliest paths of the likeliest sorts, going by their tops and by how firmly their products are held. A product is its own path's, and a lower one may lie at another site. A saddle has a negative curvature in DFT, and was followed down on both sides. No barrier was searched for between the gas, the bound state and a path's own start. A lower path, or another reaction altogether, may exist.", "warnings": "The optimiser's points go through the program's interface for dynamics, which can warn of a trajectory's energy whenever the search jumps to an unrelated structure. A real change of electronic state at a given structure shows against its single point, and is then listed as a doubt.", "states": "All of these are r²SCAN+rVV10's, unless a key names another method. An atom's number is its place in the cell, and a bonded neighbour is any atom within about 1.3 times the sum of the covalent radii, which at a saddle can be a mere contact. Energies count from the surface before the step, with any arriving gas far away. An imaginary wavenumber is from DFT's curvature along a direction that the optimiser's model gave, so its size is a lower limit. A slab's gap and edges are those of the whole thin slab at its k-points, surface states and underside included, so they aren't the material's own. Where a molecule has no bound empty level, its LUMO is a state of its box. The dipole is the whole cell's, and is positive where its positive end is on top. Lists of vibrations hold the other atoms still, and so can give a smaller imaginary one. Positions are those of the molecule and the atoms that hold it, with the vacuum along +z."}, "known_errors": ["This method's transition states missed our check against measurements: r²SCAN+rVV10 put 18 of 19, mostly of small molecules on silicon and metals, lower against the gas than experiments do, and was off by 0.38 eV on average (76% of their mean size, or 3.7 decades in a rate at 250 °C), and rev-vdW-DF2 by 0.30 eV (59%). A second check judged r²SCAN+rVV10's mean errors by pass marks that we fixed beforehand. Its measurements are mostly of small molecules, and its desorptions mostly of weakly bound ones, near 200 K. The 55 free-energy barriers to desorption from metals were 22% off, mostly too high, which passes, but is no better than guessing one value for all (rev-vdW-DF2 was 30% off, mostly too low, and misses). Without Au and Ag r²SCAN+rVV10's error is 32%, which would miss. The 31 on bare oxides and graphite were 18% off, which passes (rev-vdW-DF2 was 29% off, and misses). The 20 prefactors of desorption were 1.5 decades off, mostly too high, which only just passes, but is no better than guessing one value for all. The 16 free-energy barriers to a first reaction on metals were 26% off, mostly too low, which misses (rev-vdW-DF2 was 26% off, mostly too low, and misses). The 14 free-energy barriers to a layer's decomposition on metals were 51% off, mostly too high, which misses, and is no better than guessing one value for all (rev-vdW-DF2 was 50% off, and misses). The worst was four times too high, in a perfect layer that left its fragments no free site, and 3 more layers gave no value. The 10 chances that a precursor reacts at a collision were 4.2 decades off, too high in 8, which misses, and is no better than guessing one value for all (rev-vdW-DF2 was 4.0 decades off, too high in 8, and misses). About half of those references are our estimates from the dose that saturates a face, whereas the calculation is for its best site. The 12 chances that H₂ or CH₄ reacts at a collision with a metal were 1.6 decades off, too high in 12, which passes (rev-vdW-DF2 was 1.0 decades off, too high in 10, and passes). The 43 full layers' densities were 27% off, which misses. On metals the outcome was right for 42 of 43 molecules that react on heating, and 18 of 27 that leave whole, which misses. Another 5 of its slowest cases hadn't ended. No rate was checked for a precursor of Mo, Ru or Hf, on a native oxide, or for any precursor on a layer.", "Outside the rates, energies are electronic ones, extrapolated to no smearing, with no zero-point, thermal or entropy terms and no spin–orbit coupling. They hold for this slab and coverage, and the slab's size wasn't varied for this case.", "The layer is one small, perfect patch, and its neighbours' rearranging adds noise to every energy. A molecule beside a gap, a step or an earlier loss may go much sooner. One that has made further bonds to the face or to its neighbours, which this layer leaves out, may go much later.", "These are calculated steps on ideal slabs, and no forecast of whether or where a film grows, even where the methods agree. A rule that we built on such steps called 22 of 50 published cases of selective deposition rightly (44%), where always saying “no selectivity” gets 25."], "doubts": ["This is one patch of 1.2 nm² of one glass, whose sites differ from each other and from other patches'.", "Some of these results are doubtful; see the notes after them."], "binding": {"value": {"quantity": "adsorption energy, which is negative where it binds. With its sign turned it's the barrier to desorption, if none lies in the way of adsorption", "eV": {"r²SCAN+rVV10": -1.08, "HSE06-D3(BJ)": -0.89, "optB88-vdW": -0.98, "rev-vdW-DF2": -0.92, "ωB97M-V": -1.05}, "agreement": "The slab's 5 methods with dispersion agree on the sign, and span 0.19 eV, or 18% of r²SCAN+rVV10's value."}, "held_by": "1 bond between its O and the face's Hf and 1 hydrogen bond between its H and the face's O", "shortest_distances_Å": {"its O to the face's Hf": 2.18, "its H to the face's O": 1.46}, "its_most_stretched_bond": "O–H, by 8%", "states": {"the surface alone": {"bonded_neighbours_Å": {"Hf55": "O101 1.99, O70 2.06, O81 2.06, O96 2.15, O94 2.16, O72 2.18", "O99": "Si147 1.63, Hf71 1.99"}, "bader_charges_e": {"Hf55": 2.75, "O99": -1.52}, "gap_eV": {"r²SCAN+rVV10": 4.39, "HSE06-D3(BJ)": 5.5}, "band_edges_from_the_vacuum_eV": {"r²SCAN+rVV10": {"highest_filled": -5.77, "lowest_empty": -1.38}, "HSE06-D3(BJ)": {"highest_filled": -6.46, "lowest_empty": -0.96}}, "dipole_e_Å": 0.47}, "the free molecule": {"bonded_neighbours_Å": {"O169": "H170 0.96, H171 0.96", "H171": "O169 0.96"}, "bader_charges_e": {"O169": -1.13, "H171": 0.57}, "homo_lumo_gap_eV": {"r²SCAN+rVV10": 7.22, "HSE06-D3(BJ)": 7.97}}, "the bound molecule": {"bonded_neighbours_Å": {"Hf55": "O101 2.04, O81 2.05, O70 2.16, O72 2.16, O94 2.17, O169 2.18, O96 2.26", "O99": "Si147 1.65, Hf71 2.08", "O169": "H170 0.96, H171 1.04, Hf55 2.18", "H171": "O169 1.04"}, "bader_charges_e": {"Hf55": 2.77, "O99": -1.53, "O169": -1.26, "H171": 0.66, "sum over the atoms from the gas": 0.0}, "gap_eV": {"r²SCAN+rVV10": 4.41, "HSE06-D3(BJ)": 5.52}, "dipole_e_Å": 0.64}}, "vibrations": {"method": "r²SCAN+rVV10, harmonic, with imaginary wavenumbers written as negative", "moving_atoms": "H2O2", "zero_point_energy_less_the_reactants_eV": 0.09, "wavenumbers_per_cm": [3828, 2419, 1642, 1012, 795, 738, 508, 400, 356, 304, 239, 139]}, "positions_Å": "Hf55 4.12 4.95 17.15; O70 5.74 5.70 15.91; Hf71 7.51 6.67 15.38; O72 5.45 3.24 17.19; O81 3.22 5.15 15.32; O94 2.88 6.72 17.23; O96 2.97 3.01 16.93; O99 7.38 7.24 17.37; O101 3.39 4.54 19.00; Si147 8.49 7.42 18.59; O169 5.37 6.21 18.41; H170 5.48 6.00 19.34; H171 6.21 6.66 18.02"}, "reactions": [{"sort": "the group's replacement by the co-reactant", "equation": "C₆H₁₅OSi* + H₂O → C₆H₁₆OSi + OH*", "reacting_bonds": {"where_the_path's_search_began": "at a Hf atom bonded to six O, for the second molecule that was tried", "bonds_to_form": ["H170–O99", "O169–Hf71"], "bonds_to_break": ["O169–H170"], "bonds_free_to_break_or_stay": ["O99–Hf71"]}, "outcome": "One saddle was found on the path.", "doubts": ["Some of these results are doubtful; see the notes after them."], "values": [{"quantity": "barrier, from the bound molecule to the highest saddle", "eV": {"r²SCAN+rVV10": 0.72, "HSE06-D3(BJ)": 0.62, "optB88-vdW": 0.65, "rev-vdW-DF2": 0.6, "ωB97M-V": 0.8}, "agreement": "The slab's 5 methods with dispersion span 0.20 eV, or 28% of r²SCAN+rVV10's value."}, {"quantity": "energy of the highest saddle, from the reactants apart", "eV": {"r²SCAN+rVV10": -0.37, "HSE06-D3(BJ)": -0.27, "optB88-vdW": -0.33, "rev-vdW-DF2": -0.31, "ωB97M-V": -0.25}, "agreement": "The slab's 5 methods with dispersion agree on the sign, and span 0.12 eV, or 32% of r²SCAN+rVV10's value."}, {"quantity": "reaction energy with all the products on the surface, from the reactants apart", "eV": {"r²SCAN+rVV10": -0.49, "HSE06-D3(BJ)": -0.42, "optB88-vdW": -0.47, "rev-vdW-DF2": -0.43, "ωB97M-V": -0.46}, "agreement": "The slab's 5 methods with dispersion agree on the sign, and span 0.07 eV, or 14% of r²SCAN+rVV10's value."}, {"quantity": "reaction energy with the by-product in the gas, from the reactants apart", "eV": {"r²SCAN+rVV10": 0.69, "HSE06-D3(BJ)": 0.86, "optB88-vdW": 0.87, "rev-vdW-DF2": 0.56, "ωB97M-V": 0.87}, "agreement": "The slab's 5 methods with dispersion agree on the sign, and span 0.31 eV, or 45% of r²SCAN+rVV10's value."}, {"quantity": "desorption energy of the by-product, which includes the surface's relaxation afterwards, with no barrier searched for", "eV": {"r²SCAN+rVV10": 1.18, "HSE06-D3(BJ)": 1.28, "optB88-vdW": 1.34, "rev-vdW-DF2": 0.99, "ωB97M-V": 1.33}, "agreement": "The slab's 5 methods with dispersion agree on the sign, and span 0.35 eV, or 30% of r²SCAN+rVV10's value."}], "states": [{"state": "the path's start", "is": "a minimum", "energy_eV": -0.89, "lengths_Å": {"H170–O99": 2.54, "O169–Hf71": 2.41, "O169–H170": 0.97, "O99–Hf71": 1.99}, "bonded_neighbours_Å": {"Hf71": "O99 1.99, O80 2.08, O56 2.10, O70 2.14, O67 2.20, O61 2.28, O169 2.41", "O99": "Si147 1.63, Hf71 1.99", "O169": "H170 0.97, H171 0.98, Hf71 2.41", "H170": "O169 0.97"}, "bader_charges_e": {"Hf71": 2.75, "O99": -1.52, "O169": -1.23, "H170": 0.6, "sum over the atoms from the gas": 0.0}, "gap_eV": {"r²SCAN+rVV10": 4.38, "HSE06-D3(BJ)": 5.5}, "dipole_e_Å": 0.43}, {"state": "the saddle", "is": "a saddle", "energy_eV": -0.37, "lengths_Å": {"H170–O99": 1.09, "O169–Hf71": 2.27, "O169–H170": 1.37, "O99–Hf71": 2.2}, "angles_deg": {"O169–H170–O99": 142, "Hf71–O99–H170": 81, "H170–O169–Hf71": 73, "O99–Hf71–O169": 63}, "imaginary_wavenumber_per_cm": 234, "bonded_neighbours_Å": {"Hf71": "O56 2.02, O80 2.07, O70 2.14, O67 2.18, O99 2.20, O61 2.26, O169 2.27, H170 2.30", "O99": "H170 1.09, Si147 1.66, Hf71 2.20", "O169": "H171 0.96, Hf71 2.27", "H170": "O99 1.09, Hf71 2.30"}, "bader_charges_e": {"Hf71": 2.74, "O99": -1.51, "O169": -1.27, "H170": 0.64}, "gap_eV": {"r²SCAN+rVV10": 4.37, "HSE06-D3(BJ)": 5.48}, "dipole_e_Å": 0.56}, {"state": "the path's end", "is": "a minimum", "energy_eV": -0.49, "lengths_Å": {"H170–O99": 0.98, "O169–Hf71": 2.14, "O169–H170": 1.8, "O99–Hf71": 2.26}, "bonded_neighbours_Å": {"Hf71": "O56 2.03, O80 2.09, O70 2.14, O169 2.14, O67 2.20, O99 2.26, O61 2.30", "O99": "H170 0.98, Si147 1.68, Hf71 2.26", "O169": "H171 0.96, Hf71 2.14", "H170": "O99 0.98"}, "bader_charges_e": {"Hf71": 2.75, "O99": -1.48, "O169": -1.28, "H170": 0.64}, "gap_eV": {"r²SCAN+rVV10": 4.27, "HSE06-D3(BJ)": 5.39}, "dipole_e_Å": 0.52, "other_bonds_since_the_reactants": "O51–Hf55 formed, and Hf24–O51 parted"}, {"state": "the surface after the step", "is": "a minimum", "lengths_Å": {"O169–Hf71": 2.01}, "bonded_neighbours_Å": {"Hf71": "O169 2.01, O56 2.03, O80 2.06, O70 2.10, O67 2.19, O61 2.26", "O169": "H171 0.97, Hf71 2.01"}, "bader_charges_e": {"Hf71": 2.71, "O169": -1.27}, "gap_eV": {"r²SCAN+rVV10": 4.29, "HSE06-D3(BJ)": 5.41}, "band_edges_from_the_vacuum_eV": {"r²SCAN+rVV10": {"highest_filled": -5.78, "lowest_empty": -1.49}, "HSE06-D3(BJ)": {"highest_filled": -6.48, "lowest_empty": -1.07}}, "dipole_e_Å": 0.39, "other_bonds_since_the_reactants": "O51–Hf55 formed, and Hf24–O51 parted"}, {"state": "the leaving gas", "is": "a molecule of SiC₆H₁₆O", "lengths_Å": {"H170–O99": 0.96}, "bonded_neighbours_Å": {"O99": "H170 0.96, Si147 1.66", "H170": "O99 0.96"}, "bader_charges_e": {"O99": -1.43, "H170": 0.58}, "homo_lumo_gap_eV": {"r²SCAN+rVV10": 6.5, "HSE06-D3(BJ)": 6.83}}], "vibrations_at_its_top": {"method": "r²SCAN+rVV10, harmonic, with imaginary wavenumbers written as negative", "moving_atoms": "C6H18O2Si", "zero_point_energy_less_the_reactants_eV": 0.02, "wavenumbers_per_cm": [3783, 3119, 3096, 3090, 3076, 3071, 3055, 3039, 3033, 3027, 3018, 3007, 2998, 2988, 2980, 2973, 2970, 1995, 1507, 1494, 1481, 1468, 1455, 1447, 1439, 1436, 1432, 1379, 1368, 1335, 1312, 1297, 1267, 1262, 1221, 1206, 1193, 1099, 1080, 1062, 1037, 1020, 1010, 916, 898, 878, 861, 853, 798, 767, 757, 748, 734, 710, 688, 662, 628, 480, 439, 414, 379, 341, 297, 275, 270, 246, 227, 222, 201, 181, 162, 146, 133, 118, 102, 99, 90, 73, 54, 52, -194]}, "positions_Å": {"the saddle": "Hf71 7.41 6.74 15.38; O99 7.40 7.17 17.54; Si147 8.36 7.33 18.88; C148 7.20 7.54 20.32; H149 6.41 6.78 20.28; H150 7.70 7.46 21.29; H151 6.72 8.52 20.26; C152 9.43 8.84 18.70; H153 8.80 9.72 18.51; H154 10.15 8.75 17.88; H155 10.00 9.05 19.61; C156 8.67 2.06 17.88; C157 9.47 3.26 18.36; C158 8.61 4.50 18.52; C159 9.39 5.76 18.92; H160 9.30 1.18 17.74; H161 8.19 2.31 16.92; H162 7.88 1.79 18.59; H163 10.28 3.48 17.65; H164 9.97 3.02 19.31; H165 7.81 4.30 19.25; H166 8.09 4.67 17.56; H167 9.84 5.62 19.90; H168 10.22 5.90 18.21; O169 5.77 8.11 16.17; H170 6.50 7.70 17.26; H171 4.86 7.80 16.09", "the surface after the step": "O56 6.75 6.89 13.46; O61 8.28 4.70 14.80; O67 7.96 8.77 14.82; O70 5.86 5.37 15.80; Hf71 7.43 6.71 15.37; O80 9.47 6.84 15.62; O169 6.61 7.72 16.91; H171 6.01 7.21 17.47"}, "notes_on_the_results": {"doubts": ["By the path's end, Hf24–O51 parted too. The energies include that.", "In the saddle the molecule comes within 2.4 Å of its periodic image, so the values are those of a crowded layer."]}}, {"sort": "the group's removal with the co-reactant", "equation": "C₆H₁₅Si* + H₂O → C₆H₁₆OSi + H*", "reacting_bonds": {"where_the_path's_search_began": "with its hydrogen going to an O atom bonded to one Hf and one Si, for the second molecule that was tried", "bonds_to_form": ["Si147–O169", "H170–O99"], "bonds_to_break": ["O169–H170", "Si147–O99"]}, "outcome": "One saddle was found on the path.", "doubts": ["Some of these results are doubtful; see the notes after them."], "values": [{"quantity": "barrier, from the bound molecule to the highest saddle", "eV": {"r²SCAN+rVV10": 1.24, "HSE06-D3(BJ)": 1.23, "optB88-vdW": 1.18, "rev-vdW-DF2": 1.16, "ωB97M-V": 1.2}, "agreement": "The slab's 5 methods with dispersion span 0.08 eV, or 6% of r²SCAN+rVV10's value."}, {"quantity": "energy of the highest saddle, from the reactants apart", "eV": {"r²SCAN+rVV10": 0.16, "HSE06-D3(BJ)": 0.34, "optB88-vdW": 0.2, "rev-vdW-DF2": 0.24, "ωB97M-V": 0.15}, "agreement": "The slab's 5 methods with dispersion agree on the sign, and span 0.19 eV, or 119% of r²SCAN+rVV10's value."}, {"quantity": "reaction energy with all the products on the surface, from the reactants apart", "eV": {"r²SCAN+rVV10": -0.2, "HSE06-D3(BJ)": -0.02, "optB88-vdW": -0.19, "rev-vdW-DF2": -0.14, "ωB97M-V": -0.16}, "agreement": "The slab's 5 methods with dispersion agree on the sign, and span 0.18 eV, or 90% of r²SCAN+rVV10's value."}, {"quantity": "reaction energy with the by-product in the gas, from the reactants apart", "eV": {"r²SCAN+rVV10": 1.06, "HSE06-D3(BJ)": 1.29, "optB88-vdW": 1.3, "rev-vdW-DF2": 0.88, "ωB97M-V": 1.29}, "agreement": "The slab's 5 methods with dispersion agree on the sign, and span 0.42 eV, or 40% of r²SCAN+rVV10's value."}, {"quantity": "desorption energy of the by-product, which includes the surface's relaxation afterwards, with no barrier searched for", "eV": {"r²SCAN+rVV10": 1.26, "HSE06-D3(BJ)": 1.31, "optB88-vdW": 1.49, "rev-vdW-DF2": 1.02, "ωB97M-V": 1.45}, "agreement": "The slab's 5 methods with dispersion agree on the sign, and span 0.47 eV, or 37% of r²SCAN+rVV10's value."}], "states": [{"state": "the saddle", "is": "a saddle", "energy_eV": 0.16, "lengths_Å": {"Si147–O169": 1.84, "H170–O99": 0.97, "O169–H170": 2.08, "Si147–O99": 1.96}, "angles_deg": {"H170–O169–Si147": 75, "O99–Si147–O169": 78, "O169–H170–O99": 97, "Si147–O99–H170": 105}, "imaginary_wavenumber_per_cm": 60, "bonded_neighbours_Å": {"O99": "H170 0.97, Si147 1.96, Hf71 2.15", "Si147": "O169 1.84, O99 1.96, C159 1.89, C152 1.91, C148 1.92", "O169": "H171 0.96, Si147 1.84, Hf55 2.26", "H170": "O99 0.97"}, "bader_charges_e": {"O99": -1.35, "Si147": 3.04, "O169": -1.4, "H170": 0.59}, "gap_eV": {"r²SCAN+rVV10": 4.41, "HSE06-D3(BJ)": 5.53}, "dipole_e_Å": 0.41, "other_bonds_since_the_reactants": "Hf55–O169 and Hf74–O96 formed"}, {"state": "the path's end", "is": "a minimum", "energy_eV": -0.2, "lengths_Å": {"Si147–O169": 1.7, "H170–O99": 0.96, "O169–H170": 2.13, "Si147–O99": 3.29}, "bonded_neighbours_Å": {"O99": "H170 0.96, Hf71 2.02", "Si147": "O169 1.70, C152 1.86, C148 1.87, C159 1.87", "O169": "H171 0.99, Si147 1.70, Hf55 2.39", "H170": "O99 0.96"}, "bader_charges_e": {"O99": -1.26, "Si147": 3.02, "O169": -1.48, "H170": 0.57}, "gap_eV": {"r²SCAN+rVV10": 4.43, "HSE06-D3(BJ)": 5.43}, "dipole_e_Å": 0.71, "other_bonds_since_the_reactants": "Hf55–O169 formed"}, {"state": "the surface after the step", "is": "a minimum", "lengths_Å": {"H170–O99": 0.97}, "bonded_neighbours_Å": {"O99": "H170 0.97, Hf71 2.02", "H170": "O99 0.97"}, "bader_charges_e": {"O99": -1.27, "H170": 0.58}, "gap_eV": {"r²SCAN+rVV10": 4.28, "HSE06-D3(BJ)": 5.39}, "band_edges_from_the_vacuum_eV": {"r²SCAN+rVV10": {"highest_filled": -5.79, "lowest_empty": -1.51}, "HSE06-D3(BJ)": {"highest_filled": -6.5, "lowest_empty": -1.11}}, "dipole_e_Å": 0.38, "other_bonds_since_the_reactants": "O51–Hf55 formed, and Hf24–O51 parted"}], "notes_on_the_results": {"doubts": ["By the surface after the step, Hf24–O51 parted too. The energies include that.", "At the saddle none of the step's own bonds is clearly forming or breaking: each is either well beyond a bond's length or little changed by the unstable mode, in which H155 moves most. So it's either a very loose saddle or that of another motion on the way, such as a group's turning. Values that rest on it are this path's, and a better path may lie lower."]}}], "rates": {"about": "Rates are by transition-state theory, from each named method's energies on r²SCAN+rVV10's structures, with a value for each temperature. The spread is the range of the methods' logarithms. rev-vdW-DF2 and optB88-vdW are close kin, so their agreement shows little. Gases are ideal, with their translation, rigid rotation, symmetry number and spin. Calculated vibrations are r²SCAN+rVV10's harmonic ones, of the whole molecule and of the surface's light atoms that it engages. A small imaginary one counts as real, and any under 50 cm⁻¹ is raised to that. Estimated vibrations come from a rule of ours, which turns a gas's rigid motions into soft vibrations and is fitted to calculated ones, so their prefactors are only typical ones. On 919 calculated states, most of them outside that fit, it misses the free energy's thermal part by 12% on average (about 13-fold in a rate at 280 °C), and by far more with bulky ligands, so it's shifted to match a like calculated state where there is one. Every site is taken to cover 0.2 nm², to match the calculated one, to ignore its neighbours and to trap each molecule that strikes it while it's empty. Desorption follows from that by detailed balance. “At once” marks a constant over kT/h, about 10¹³ s⁻¹, where this theory fails and no spread is given. A reaction's rate is how fast an unreacted site is converted for good, if that were its only reaction. A layer's group that leaves as a molecule counts as lost only once it's in the gas. The rate includes the wait for a molecule, so it can't exceed the collisions, and methods that all reach that limit may still differ on the barrier. Tunnelling, other conformers and a weakly bound molecule's free gliding are left out, so the spread isn't the whole error. These are single steps on an ideal face, and not rates of growth.", "celsius": [150, 250, 350, 450], "gas_pressure_Pa": 10, "log10_collisions_with_a_site_per_second": [4.8, 4.7, 4.7, 4.7], "the_whole_molecule": {"vibrations": "calculated", "entropy_of_adsorption_J_per_mol_K_at_250_C_and_1_bar": -158, "desorption": {"log10_prefactor_per_second_at_250_C": 16.8, "arrhenius_activation_energy_eV_at_250_C": {"r²SCAN+rVV10": 1.01, "rev-vdW-DF2": 0.84, "optB88-vdW": 0.91, "HSE06-D3(BJ)": 0.82, "ωB97M-V": 0.98}, "log10_rate_constant_per_second": {"r²SCAN+rVV10": [4.7, 7.1, 8.6, 9.7], "rev-vdW-DF2": [6.7, 8.7, 10.0, 10.9], "optB88-vdW": [6.0, 8.0, 9.4, 10.4], "HSE06-D3(BJ)": [7.0, 8.9, 10.1, 11.0], "ωB97M-V": [5.2, 7.4, 8.9, 10.0], "spread": [2.3, 1.8, 1.5, 1.3]}}, "log10_share_of_sites_taken_if_it_did_not_react": {"r²SCAN+rVV10": [-0.3, -2.3, -3.9, -5.0], "rev-vdW-DF2": [-2.0, -3.9, -5.3, -6.2], "optB88-vdW": [-1.2, -3.3, -4.7, -5.8], "HSE06-D3(BJ)": [-2.2, -4.2, -5.5, -6.4], "ωB97M-V": [-0.5, -2.7, -4.2, -5.3], "spread": [1.9, 1.9, 1.6, 1.4]}}, "reactions": [{"equation": "C₆H₁₅OSi* + H₂O → C₆H₁₆OSi + OH*", "vibrations": "calculated", "over_its_transition_state_from_the_bound_molecule": {"log10_prefactor_per_second_at_250_C": 13.1, "arrhenius_activation_energy_eV_at_250_C": {"r²SCAN+rVV10": 0.65, "rev-vdW-DF2": 0.54, "optB88-vdW": 0.59, "HSE06-D3(BJ)": 0.56, "ωB97M-V": 0.73}, "log10_rate_constant_per_second": {"r²SCAN+rVV10": [5.4, 6.9, 7.9, 8.6], "rev-vdW-DF2": [6.7, 7.9, 8.8, 9.4], "optB88-vdW": [6.2, 7.5, 8.4, 9.1], "HSE06-D3(BJ)": [6.5, 7.8, 8.6, 9.2], "ωB97M-V": [4.4, 6.1, 7.2, 8.0], "spread": [2.3, 1.8, 1.6, 1.4]}}, "log10_reverse_rate_constant_per_second": {"r²SCAN+rVV10": [11.8, 11.9, 12.0, 12.1], "rev-vdW-DF2": [11.8, 12.0, 12.1, 12.1], "optB88-vdW": [11.6, 11.8, 11.9, 12.0], "HSE06-D3(BJ)": [11.4, 11.6, 11.8, 11.9], "ωB97M-V": [10.8, 11.1, 11.4, 11.5], "spread": [1.0, 0.9, 0.7, 0.6]}, "desorption_of_its_by_product": {"log10_prefactor_per_second_at_250_C": 19.6, "arrhenius_activation_energy_eV_at_250_C": {"r²SCAN+rVV10": 1.11, "rev-vdW-DF2": 0.91, "optB88-vdW": 1.27, "HSE06-D3(BJ)": 1.21, "ωB97M-V": 1.26}, "log10_rate_constant_per_second": {"r²SCAN+rVV10": [6.4, 9.0, 10.7, 11.9], "rev-vdW-DF2": [8.7, 10.8, 12.2, "at once"], "optB88-vdW": [4.5, 7.4, 9.4, 10.7], "HSE06-D3(BJ)": [5.2, 8.0, 9.9, 11.2], "ωB97M-V": [4.6, 7.5, 9.5, 10.8], "spread": [4.2, 3.4, 2.8, null]}}, "log10_chance_that_a_colliding_molecule_reacts_before_it_leaves": {"r²SCAN+rVV10": [-4.7, -3.2, -2.1, -1.6], "rev-vdW-DF2": [-3.2, -1.9, -1.4, -1.6], "optB88-vdW": [-6.9, -4.9, -3.6, -2.6], "HSE06-D3(BJ)": [-6.7, -4.8, -3.5, -2.6], "ωB97M-V": [-6.9, -4.9, -3.6, -2.7], "spread": [3.7, 3.0, 2.2, 1.1]}, "log10_rate_per_site_per_second_if_it_were_the_only_reaction": {"r²SCAN+rVV10": [-0.3, 1.6, 2.6, 3.1], "rev-vdW-DF2": [1.6, 2.8, 3.3, 3.1], "optB88-vdW": [-2.1, -0.2, 1.1, 2.0], "HSE06-D3(BJ)": [-1.9, 0.0, 1.2, 2.1], "ωB97M-V": [-2.2, -0.2, 1.1, 2.0], "spread": [3.8, 3.0, 2.2, 1.1]}}, {"equation": "C₆H₁₅Si* + H₂O → C₆H₁₆OSi + H*", "vibrations": "calculated and estimated", "over_its_transition_state_from_the_bound_molecule": {"log10_prefactor_per_second_at_250_C": 13.1, "log10_rate_constant_per_second": {"r²SCAN+rVV10": [-1.5, 1.3, 3.2, 4.6], "rev-vdW-DF2": [-0.5, 2.1, 3.9, 5.2], "optB88-vdW": [-0.8, 1.9, 3.7, 5.0], "HSE06-D3(BJ)": [-1.4, 1.4, 3.3, 4.6], "ωB97M-V": [-1.0, 1.7, 3.5, 4.9], "spread": [1.0, 0.8, 0.7, 0.6]}}, "log10_rate_per_site_per_second_if_it_were_the_only_reaction": {"r²SCAN+rVV10": [-4.7, -2.0, -0.9, -0.5], "rev-vdW-DF2": [-2.6, -1.8, -1.4, -1.1], "optB88-vdW": [-7.2, -4.2, -2.3, -1.1], "HSE06-D3(BJ)": [-7.0, -4.1, -2.5, -1.8], "ωB97M-V": [-7.2, -4.2, -2.2, -1.0], "spread": [4.6, 2.4, 1.6, 1.3]}}]}, "notes_on_the_results": {"doubts": ["The layer is crowded, in that its weakest molecule gains 0.5 eV less than a lone one in r²SCAN+rVV10. Any one molecule's loss can relieve that, so a fast loss may only thin the layer."]}, "run_times": ["r²SCAN+rVV10 relaxation, with the learned potential PET-MAD choosing the steps, 11 runs (147 to 171 atoms): 125 to 824 s each on 16 vCPUs (AMD EPYC, Intel Xeon).", "r²SCAN+rVV10 single point, with a search for lower electronic states, 20 runs (147 to 171 atoms): 123 to 808 s each on 16 vCPUs (AMD EPYC, Intel Xeon).", "r²SCAN+rVV10 relaxation of a molecule in the DFT code, with the learned potential PET-MAD choosing the steps, 4 runs (3 to 24 atoms): 14 to 169 s each on 8 vCPUs (AMD EPYC, Intel Xeon).", "r²SCAN+rVV10 single point of a molecule in the DFT code, with a search for lower electronic states, 4 runs (3 to 24 atoms): 15 to 173 s each on 8 vCPUs (AMD EPYC, Intel Xeon).", "search for the step's paths with the learned potential PET-MAD and D3(BJ), 2 runs (171 atoms): 7,565 to 8,949 s each on 32 vCPUs (AMD EPYC).", "r²SCAN+rVV10 search for saddles and their ends in the DFT code, with the learned potential PET-MAD choosing the steps, 3 runs (171 atoms): 1,705 to 4,415 s each on 16 vCPUs (Intel Xeon).", "anneals by molecular dynamics, and relaxations with a learned potential, and not DFT, 3 runs (147 atoms): 43 to 59 s each on one shared H100.", "rev-vdW-DF2 single point of a molecule in the DFT code, with a search for lower electronic states, 4 runs (3 to 24 atoms): 9 to 133 s each on 8 vCPUs (AMD EPYC, Intel Xeon).", "optB88-vdW single point of a molecule in the DFT code, with a search for lower electronic states, 4 runs (3 to 24 atoms): 16 to 108 s each on 8 vCPUs (AMD EPYC, Intel Xeon).", "HSE06-D3(BJ) single point of a molecule in the DFT code, with a search for lower electronic states (3 atoms): 10 s on 8 vCPUs (AMD EPYC).", "ωB97M-V single point of a molecule in the DFT code, with a search for lower electronic states (3 atoms): 44 s on 8 vCPUs (AMD EPYC).", "HSE06-D3(BJ) single point of a molecule in the DFT code, with a search for lower electronic states, 3 runs (24 atoms): 26 to 181 s each on 16 vCPUs (AMD EPYC, Intel Xeon).", "ωB97M-V single point of a molecule in the DFT code, with a search for lower electronic states, 3 runs (24 atoms): 82 to 228 s each on 16 vCPUs (AMD EPYC, Intel Xeon).", "rev-vdW-DF2 single point, with a search for lower electronic states (168 atoms): 158 s on 16 vCPUs (Intel Xeon).", "optB88-vdW single point, with a search for lower electronic states (168 atoms): 167 s on 16 vCPUs (Intel Xeon).", "HSE06-D3(BJ) single point, with a search for lower electronic states (168 atoms): 490 s on 16 vCPUs (AMD EPYC).", "ωB97M-V single point, with a search for lower electronic states (168 atoms): 1,518 s on 16 vCPUs (AMD EPYC).", "rev-vdW-DF2 single points on 4 structures in the DFT code, with a search for lower electronic states, 3 runs (171 atoms): 432 to 558 s each on 16 vCPUs (Intel Xeon).", "optB88-vdW single points on 4 structures in the DFT code, with a search for lower electronic states, 3 runs (171 atoms): 300 to 938 s each on 16 vCPUs (AMD EPYC, Intel Xeon).", "HSE06-D3(BJ) single points on 4 structures in the DFT code, with a search for lower electronic states, 3 runs (171 atoms): 4,113 to 6,499 s each on 16 vCPUs (Intel Xeon).", "ωB97M-V single points on 4 structures in the DFT code, with a search for lower electronic states, 3 runs (171 atoms): 20,083 to 37,756 s each on 16 vCPUs (Intel Xeon).", "r²SCAN+rVV10 force constants by finite differences in the DFT code, 9 runs (147 to 171 atoms): 377 to 3,243 s each on 16 vCPUs (AMD EPYC, Intel Xeon).", "r²SCAN+rVV10 force constants by finite differences in the DFT code, 2 runs (3 to 24 atoms): 57 to 2,279 s each on 8 vCPUs (AMD EPYC, Intel Xeon)."]}